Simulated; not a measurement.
{"formula": "PbYbCuSe3", "space_group": "Pnma", "property": "relaxed structure and formation energy", "method": {"name": "r²SCAN", "program": "dft", "known_error": "On compounds other than oxides and halides in our tests, it missed measured formation enthalpies by 0.06 eV per atom and volumes by 1.6% on average. Its competing phases and elements may have used any of our builds. Put on one zero, their energies agreed within 0.13 meV per atom in nine of ten, but about one magnetic run in fifty ended in another state."}, "notes": ["A learned potential took the relaxation's first steps, and DFT finished it. No distortion of lower symmetry was looked for, except any that an order of spins or orbitals brings, so the crystal may be unstable against one.", "The values with spin–orbit coupling rest on a further run, with no atom moved and the spins started along c. All the others leave it out. In our tests on four compounds of Pb, formation energies lay 0.12 eV per atom below measured enthalpies on average without the coupling, and 0.03 below with it.", "The hull is built from a list of measured and predicted phases of these elements, in the same method. Most of those were relaxed by a learned potential and then loosely by DFT, which in a few left the potential's cell as it was.", "In our tests the cohesive energies of 22 transition metals missed by 0.4 eV per atom on average, and a compound carries its elements' errors in proportion.", "Without spin–orbit coupling, which lowers free atoms of Tl, Pb, Bi and Po, the cohesive energy is too high.", "The states at the Fermi level are averaged over about 0.1 eV.", "A label such as Se1 counts that element's sites, in the structure's order.", "The formation energy is relative to fcc Pb, fcc Yb, fcc Cu and trigonal Se.", "r²SCAN binds trivalent Yb too weakly, by about 0.6 eV for each Yb atom beyond its usual error, and divalent YbCl₂ by 0.4, in our tests against measurement. It also puts Yb's filled 4f levels too high, which narrows the gap of a compound of divalent Yb or closes it.", "r²SCAN can give a metal moments that are too large, or that the real one lacks, and can choose the wrong order."], "caution": "Some of these results are doubtful; see the notes after them.", "values": {"formation_energy_eV_per_atom": -1.069, "energy_above_hull_meV_per_atom": 13, "cohesive_energy_eV_per_atom": 3.79, "band_gap_eV": 0.0, "states_at_fermi_level_per_eV_per_atom": 0.69, "unenhanced_sommerfeld_coefficient_mJ_per_K2_per_mol_of_atoms": 1.63, "density_g_per_cm3": 7.78, "volume_Å3_per_atom": 24.2, "magnetic_order": "antiferromagnetic", "kind_of_order_is_decided_in_this_method": true, "net_moment_μB_per_formula_unit": 0.0, "formation_energy_with_spin_orbit_eV_per_atom": -1.04, "band_gap_with_spin_orbit_eV": 0.0, "states_at_fermi_level_with_spin_orbit_per_eV_per_atom": 0.8, "dimensions_of_bonding": 3, "is_polar": false, "nearest_neighbours_Å": {"Cu–Se": 2.42, "Yb–Se": 2.84, "Pb–Se": 3.1}, "neighbours": {"Pb": "7 Se at 3.10 to 3.33 Å and 2 Cu at 3.56 Å", "Yb": "6 Se at 2.84 to 2.87 Å and 4 Cu (2 at 3.31 and 2 at 3.40 Å) [YbSe₆ octahedron]", "Cu": "4 Se (1 at 2.42 and 3 at 2.46 Å), 4 Yb (2 at 3.31 and 2 at 3.40 Å) and 2 Pb at 3.56 Å [CuSe₄ tetrahedron, angles 103 to 112°]", "Se1": "1 Cu at 2.42 Å, 2 Yb at 2.84 Å and 2 Pb at 3.13 Å", "Se2": "2 Cu at 2.46 Å (109° apart), 2 Yb at 2.85 and 2.86 Å and 2 Pb at 3.20 Å", "Se3": "1 Cu at 2.46 Å, 2 Yb at 2.87 Å and 3 Pb (2 at 3.10 and 1 at 3.33 Å)"}, "lowest_mixture_of_other_formulas": [{"formula": "Yb3Se4", "space_group": "C2/m", "share_of_atoms": 0.389, "formation_energy_eV_per_atom": -2.066, "structure_is_by_analogy": true}, {"formula": "PbSe", "space_group": "Fm-3m", "share_of_atoms": 0.333, "formation_energy_eV_per_atom": -0.676, "structure_is_from": "the Materials Project"}, {"formula": "Cu3Se2", "space_group": "P-42_1m", "share_of_atoms": 0.278, "formation_energy_eV_per_atom": -0.191, "structure_is_from": "the Materials Project"}], "energy_above_that_mixture_meV_per_atom": 13}, "measured": ["Measured on CuYbPbSe3 (orthorhombic): density 8.034 g/cm³ (calculated from X-ray cell)."], "structure": {"cell": {"a": 10.632, "b": 4.016, "c": 13.605}, "sites": [["Pb", "4c", 0.2226, 0.25, 0.0069], ["Yb", "4c", 0.4818, 0.25, 0.243], ["Cu", "4c", 0.2643, 0.25, 0.7226], ["Se", "4c", 0.091, 0.25, 0.6069], ["Se", "4c", 0.2349, 0.25, 0.327], ["Se", "4c", 0.4509, 0.25, 0.6157]], "relaxed_in": "r²SCAN", "before_relaxation": {"source": "a calculated one from the Materials Project", "space_group": "Pnma", "cell": {"a": 10.914, "b": 3.978, "c": 13.74}, "sites": [["Pb", "4c", 0.2376, 0.25, 0.009], ["Yb", "4c", 0.4947, 0.25, 0.2467], ["Cu", "4c", 0.2552, 0.25, 0.7205], ["Se", "4c", 0.0854, 0.25, 0.6039], ["Se", "4c", 0.2462, 0.25, 0.3241], ["Se", "4c", 0.432, 0.25, 0.6088]]}}, "notes_on_the_results": {"notes": ["Through its 7 Se, Pb shares faces with 2 Pb, edges with 2 Pb, 4 Yb and 3 Cu, and corners with 6 Yb and 3 Cu. Through its 6 Se, Yb shares edges with 4 Pb, 2 Yb and 4 Cu, and corners with 6 Pb and 2 Yb (Yb–Se–Yb 137°). Through its 4 Se, Cu shares edges with 3 Pb and 4 Yb, and corners with 3 Pb and 2 Cu (Cu–Se–Cu 109°).", "Another structure of this formula, one from the Materials Project in space group Cmcm, is level with the crystal, and has nearly the same volume.", "The relaxed crystal is itself among the listed phases, one from the Materials Project, and the Materials Project or the COD lists a sample in its space group.", "In its magnetic order, a distortion strains the crystal by up to 0.2%, which is averaged out in the structure that is given.", "With an open 4f shell on Yb, the crystal may really have a gap: in our tests r²SCAN left none in NaYbS₂, to which HSE06 gave 2.2 eV."]}, "run_times": {"relaxation_and_ground_state": ["The learned potential PET-MAD, first guess at the structure, which DFT may not use (24 atoms): 16 s on 4 vCPUs (Intel Xeon).", "r²SCAN single point, 2 runs (24 atoms): 68 s (56 k-points, light settings) and 97 s (20 k-points, spin-polarised) on 4 vCPUs (Intel Xeon).", "r²SCAN single point, 15 runs (spin-polarised, light settings): from 17 s (24 atoms, 56 k-points) to 4.4 min (48 atoms, 45 k-points) on 16 vCPUs, summing to 29 min.", "r²SCAN relaxation, 5 runs (spin-polarised): from 38 s (24 atoms, 162 k-points, 2 steps) to 5.2 min (48 atoms, 80 k-points, 4 steps) on 16 vCPUs, summing to 16 min.", "r²SCAN single point with band energies (48 atoms, 80 k-points, bands at 88 k-points, spin-polarised): 3.7 min on 16 vCPUs (AMD EPYC).", "r²SCAN single point with density of states (48 atoms, 24 k-points, 192-point k-mesh for the density of states, spin-polarised): 5.5 min on 16 vCPUs (Intel Xeon).", "r²SCAN+SOC single point with density of states (48 atoms, 24 k-points, 192-point k-mesh for the density of states): 20 min on 16 vCPUs (Intel Xeon).", "Together these used 20 vCPU-hours."]}}